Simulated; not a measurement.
{"series": "A radical breaks one of a surface atom's bonds (the etchant: Br; the atom's end groups: Br₂; the atom's bonds to the solid: 2; the atom that the radical attacks: the reacting one; the earlier steps: 1 × Br₂; the kind of bond: one to the solid)", "what_changes": "the surface and its site", "about": "These values are gathered from the members' own records, and the series may have further members that aren't given here. A pair of members is compared in the methods that have both. The methods disagree on it if two put it in opposite orders, each by more than any stated margin, and it's otherwise too close to tell if one is within that margin. Signs are counted likewise. A percentage is null where the mean size is within the margin. Agreement between methods doesn't show that they're right.", "quantities": [{"quantity": "the barrier from the lowest earlier minimum on the surface to the saddle, in eV", "methods_and_checks": ["Plane-wave PAW DFT on slabs in the DFT code, with no zero-point terms. A learned potential proposed the structures, r²SCAN+rVV10 converged them, and any other method is a single point on those. For five abstractions of H from silanes and germane by H or Br atoms in the gas, whose measured activation energies are 0.03 to 0.22 eV, r²SCAN+rVV10 and HSE06-D3(BJ) gave no barrier, and CCSD(T) on r²SCAN+rVV10's paths was 67% too low, so all missed our mark. The highest step of one atom's removal didn't predict the measured activation energies of eight whole etches of Si and SiO₂, and missed our mark. Three of those, all by halogens or their atoms, had a stage for which no path to a stable product was found, and the other five were off by 0.8 eV on average (about 80%). RPBE has no dispersion term, so can put a state that dispersion binds, as it does a large adsorbed molecule, far too high. The methods' agreement is therefore also counted without it. A value “on a cluster” is a hybrid's on the slab, corrected to the named method on a cluster that is cut from it, and so isn't independent of that hybrid's."], "members": [{"member": "Ge(100)-(2×1), with one Br on each dimer atom; site 1; (*Ge)₂GeBr₂; bond to *Ge (a back bond)", "note": "Its own record lists a doubt. One of its states has partly filled levels, and so no true spin state. One of its site's halogens bridges two atoms. Its layer is crowded, and the value includes that strain or its relief. A free etchant may well be drawn to another atom first.", "r²SCAN+rVV10": 0.36, "HSE06-D3(BJ)": 0.41, "rev-vdW-DF2": 0.25, "RPBE": 0.63, "ωB97M-V on a cluster": 0.68}, {"member": "Si(100)-(2×1), with one Br on each dimer atom; site 1; (*Si)₂SiBr₂; bond to *Si (a back bond)", "note": "Its own record lists a doubt. One of its states has partly filled levels, and so no true spin state. One of its site's halogens bridges two atoms. Its layer is crowded, and the value includes that strain or its relief. Its path was found by leading the etchant in along one line, and a free one may react elsewhere first.", "r²SCAN+rVV10": 0.61, "HSE06-D3(BJ)": 0.68, "rev-vdW-DF2": 0.5, "RPBE": 1.01}], "agreement": {"margin": 0.03, "all methods but RPBE and ωB97M-V on a cluster": {"on_each_member's_sign": {"agree": 2, "disagree": 0}, "on_each_pair's_order": {"agree": 1, "disagree": 0}}, "all methods": {"on_each_member's_sign": {"agree": 2, "disagree": 0}, "on_each_pair's_order": {"agree": 1, "disagree": 0}}, "HSE06-D3(BJ) against r²SCAN+rVV10": {"on_each_member's_sign": {"agree": 2, "disagree": 0}, "on_each_pair's_order": {"agree": 1, "disagree": 0}, "mean_difference": 0.06, "mean_absolute_difference_as_percent_of_the_mean_size": 12.4, "mean_absolute_difference_in_changes_between_members_as_percent_of_their_mean_size": 8.0}, "rev-vdW-DF2 against r²SCAN+rVV10": {"on_each_member's_sign": {"agree": 2, "disagree": 0}, "on_each_pair's_order": {"agree": 1, "disagree": 0}, "mean_difference": -0.11, "mean_absolute_difference_as_percent_of_the_mean_size": 22.7, "mean_absolute_difference_in_changes_between_members_as_percent_of_their_mean_size": 0.0}, "RPBE against r²SCAN+rVV10": {"on_each_member's_sign": {"agree": 2, "disagree": 0}, "on_each_pair's_order": {"agree": 1, "disagree": 0}, "mean_difference": 0.335, "mean_absolute_difference_as_percent_of_the_mean_size": 69.1, "mean_absolute_difference_in_changes_between_members_as_percent_of_their_mean_size": 52.0}}}, {"quantity": "the largest rise on the whole way from the reactants to the products, any desorption included, in eV", "methods_and_checks": ["Plane-wave PAW DFT on slabs in the DFT code, with no zero-point terms. A learned potential proposed the structures, r²SCAN+rVV10 converged them, and any other method is a single point on those. For five abstractions of H from silanes and germane by H or Br atoms in the gas, whose measured activation energies are 0.03 to 0.22 eV, r²SCAN+rVV10 and HSE06-D3(BJ) gave no barrier, and CCSD(T) on r²SCAN+rVV10's paths was 67% too low, so all missed our mark. The highest step of one atom's removal didn't predict the measured activation energies of eight whole etches of Si and SiO₂, and missed our mark. Three of those, all by halogens or their atoms, had a stage for which no path to a stable product was found, and the other five were off by 0.8 eV on average (about 80%). RPBE has no dispersion term, so can put a state that dispersion binds, as it does a large adsorbed molecule, far too high. The methods' agreement is therefore also counted without it. A value “on a cluster” is a hybrid's on the slab, corrected to the named method on a cluster that is cut from it, and so isn't independent of that hybrid's."], "members": [{"member": "Ge(100)-(2×1), with one Br on each dimer atom; site 1; (*Ge)₂GeBr₂; bond to *Ge (a back bond)", "note": "Its own record lists a doubt. One of its states has partly filled levels, and so no true spin state. One of its site's halogens bridges two atoms. Its layer is crowded, and the value includes that strain or its relief. A free etchant may well be drawn to another atom first.", "r²SCAN+rVV10": 0.36, "HSE06-D3(BJ)": 0.41, "rev-vdW-DF2": 0.25, "RPBE": 0.63, "ωB97M-V on a cluster": 0.68}, {"member": "Si(100)-(2×1), with one Br on each dimer atom; site 1; (*Si)₂SiBr₂; bond to *Si (a back bond)", "note": "Its own record lists a doubt. One of its states has partly filled levels, and so no true spin state. One of its site's halogens bridges two atoms. Its layer is crowded, and the value includes that strain or its relief. Its path was found by leading the etchant in along one line, and a free one may react elsewhere first.", "r²SCAN+rVV10": 0.61, "HSE06-D3(BJ)": 0.68, "rev-vdW-DF2": 0.5, "RPBE": 1.01}], "agreement": {"margin": 0.03, "all methods but RPBE and ωB97M-V on a cluster": {"on_each_member's_sign": {"agree": 2, "disagree": 0}, "on_each_pair's_order": {"agree": 1, "disagree": 0}}, "all methods": {"on_each_member's_sign": {"agree": 2, "disagree": 0}, "on_each_pair's_order": {"agree": 1, "disagree": 0}}, "HSE06-D3(BJ) against r²SCAN+rVV10": {"on_each_member's_sign": {"agree": 2, "disagree": 0}, "on_each_pair's_order": {"agree": 1, "disagree": 0}, "mean_difference": 0.06, "mean_absolute_difference_as_percent_of_the_mean_size": 12.4, "mean_absolute_difference_in_changes_between_members_as_percent_of_their_mean_size": 8.0}, "rev-vdW-DF2 against r²SCAN+rVV10": {"on_each_member's_sign": {"agree": 2, "disagree": 0}, "on_each_pair's_order": {"agree": 1, "disagree": 0}, "mean_difference": -0.11, "mean_absolute_difference_as_percent_of_the_mean_size": 22.7, "mean_absolute_difference_in_changes_between_members_as_percent_of_their_mean_size": 0.0}, "RPBE against r²SCAN+rVV10": {"on_each_member's_sign": {"agree": 2, "disagree": 0}, "on_each_pair's_order": {"agree": 1, "disagree": 0}, "mean_difference": 0.335, "mean_absolute_difference_as_percent_of_the_mean_size": 69.1, "mean_absolute_difference_in_changes_between_members_as_percent_of_their_mean_size": 52.0}}}, {"quantity": "the saddle's energy from the gas, in eV", "methods_and_checks": ["Plane-wave PAW DFT on slabs in the DFT code, with no zero-point terms. A learned potential proposed the structures, r²SCAN+rVV10 converged them, and any other method is a single point on those. For five abstractions of H from silanes and germane by H or Br atoms in the gas, whose measured activation energies are 0.03 to 0.22 eV, r²SCAN+rVV10 and HSE06-D3(BJ) gave no barrier, and CCSD(T) on r²SCAN+rVV10's paths was 67% too low, so all missed our mark. The highest step of one atom's removal didn't predict the measured activation energies of eight whole etches of Si and SiO₂, and missed our mark. Three of those, all by halogens or their atoms, had a stage for which no path to a stable product was found, and the other five were off by 0.8 eV on average (about 80%). RPBE has no dispersion term, so can put a state that dispersion binds, as it does a large adsorbed molecule, far too high. The methods' agreement is therefore also counted without it. A value “on a cluster” is a hybrid's on the slab, corrected to the named method on a cluster that is cut from it, and so isn't independent of that hybrid's."], "members": [{"member": "Ge(100)-(2×1), with one Br on each dimer atom; site 1; (*Ge)₂GeBr₂; bond to *Ge (a back bond)", "note": "Its own record lists a doubt. One of its states has partly filled levels, and so no true spin state. One of its site's halogens bridges two atoms. Its layer is crowded, and the value includes that strain or its relief. A free etchant may well be drawn to another atom first.", "r²SCAN+rVV10": -0.15, "HSE06-D3(BJ)": -0.04, "rev-vdW-DF2": -0.36, "RPBE": 0.43, "ωB97M-V on a cluster": 0.3}, {"member": "Si(100)-(2×1), with one Br on each dimer atom; site 1; (*Si)₂SiBr₂; bond to *Si (a back bond)", "note": "Its own record lists a doubt. One of its states has partly filled levels, and so no true spin state. One of its site's halogens bridges two atoms. Its layer is crowded, and the value includes that strain or its relief. Its path was found by leading the etchant in along one line, and a free one may react elsewhere first.", "r²SCAN+rVV10": 0.16, "HSE06-D3(BJ)": 0.27, "rev-vdW-DF2": -0.05, "RPBE": 0.84}], "agreement": {"margin": 0.03, "all methods but RPBE and ωB97M-V on a cluster": {"on_each_member's_sign": {"agree": 1, "disagree": 1}, "on_each_pair's_order": {"agree": 1, "disagree": 0}}, "all methods": {"on_each_member's_sign": {"agree": 0, "disagree": 2}, "on_each_pair's_order": {"agree": 1, "disagree": 0}}, "HSE06-D3(BJ) against r²SCAN+rVV10": {"on_each_member's_sign": {"agree": 2, "disagree": 0}, "on_each_pair's_order": {"agree": 1, "disagree": 0}, "mean_difference": 0.11, "mean_absolute_difference_as_percent_of_the_mean_size": 71.0, "mean_absolute_difference_in_changes_between_members_as_percent_of_their_mean_size": 0.0}, "rev-vdW-DF2 against r²SCAN+rVV10": {"on_each_member's_sign": {"agree": 1, "disagree": 1}, "on_each_pair's_order": {"agree": 1, "disagree": 0}, "mean_difference": -0.21, "mean_absolute_difference_as_percent_of_the_mean_size": 135.5, "mean_absolute_difference_in_changes_between_members_as_percent_of_their_mean_size": 0.0}, "RPBE against r²SCAN+rVV10": {"on_each_member's_sign": {"agree": 1, "disagree": 1}, "on_each_pair's_order": {"agree": 1, "disagree": 0}, "mean_difference": 0.63, "mean_absolute_difference_as_percent_of_the_mean_size": 406.5, "mean_absolute_difference_in_changes_between_members_as_percent_of_their_mean_size": 32.3}}}, {"quantity": "the adsorption energy, in eV", "methods_and_checks": ["Plane-wave PAW DFT on slabs in the DFT code, with no zero-point terms. A learned potential proposed the structures, r²SCAN+rVV10 converged them, and any other method is a single point on those. For five abstractions of H from silanes and germane by H or Br atoms in the gas, whose measured activation energies are 0.03 to 0.22 eV, r²SCAN+rVV10 and HSE06-D3(BJ) gave no barrier, and CCSD(T) on r²SCAN+rVV10's paths was 67% too low, so all missed our mark. The highest step of one atom's removal didn't predict the measured activation energies of eight whole etches of Si and SiO₂, and missed our mark. Three of those, all by halogens or their atoms, had a stage for which no path to a stable product was found, and the other five were off by 0.8 eV on average (about 80%). RPBE has no dispersion term, so can put a state that dispersion binds, as it does a large adsorbed molecule, far too high. The methods' agreement is therefore also counted without it. A value “on a cluster” is a hybrid's on the slab, corrected to the named method on a cluster that is cut from it, and so isn't independent of that hybrid's."], "members": [{"member": "Ge(100)-(2×1), with one Br on each dimer atom; site 1; (*Ge)₂GeBr₂; bond to *Ge (a back bond)", "note": "Its own record lists a doubt. One of its states has partly filled levels, and so no true spin state. One of its site's halogens bridges two atoms. Its layer is crowded, and the value includes that strain or its relief.", "r²SCAN+rVV10": -0.51, "HSE06-D3(BJ)": -0.45, "rev-vdW-DF2": -0.61, "RPBE": -0.2, "ωB97M-V on a cluster": -0.38}, {"member": "Si(100)-(2×1), with one Br on each dimer atom; site 1; (*Si)₂SiBr₂; bond to *Si (a back bond)", "note": "Its own record lists a doubt. One of its states has partly filled levels, and so no true spin state. One of its site's halogens bridges two atoms. Its layer is crowded, and the value includes that strain or its relief.", "r²SCAN+rVV10": -0.45, "HSE06-D3(BJ)": -0.41, "rev-vdW-DF2": -0.54, "RPBE": -0.17, "ωB97M-V on a cluster": -0.34}], "agreement": {"margin": 0.03, "all methods but RPBE and ωB97M-V on a cluster": {"on_each_member's_sign": {"agree": 2, "disagree": 0}, "on_each_pair's_order": {"agree": 1, "disagree": 0}}, "all methods": {"on_each_member's_sign": {"agree": 2, "disagree": 0}, "on_each_pair's_order": {"agree": 0, "disagree": 0, "too_close_to_tell": 1}}, "HSE06-D3(BJ) against r²SCAN+rVV10": {"on_each_member's_sign": {"agree": 2, "disagree": 0}, "on_each_pair's_order": {"agree": 1, "disagree": 0}, "mean_difference": 0.05, "mean_absolute_difference_as_percent_of_the_mean_size": 10.4, "mean_absolute_difference_in_changes_between_members_as_percent_of_their_mean_size": 33.3}, "rev-vdW-DF2 against r²SCAN+rVV10": {"on_each_member's_sign": {"agree": 2, "disagree": 0}, "on_each_pair's_order": {"agree": 1, "disagree": 0}, "mean_difference": -0.095, "mean_absolute_difference_as_percent_of_the_mean_size": 19.8, "mean_absolute_difference_in_changes_between_members_as_percent_of_their_mean_size": 16.7}, "RPBE against r²SCAN+rVV10": {"on_each_member's_sign": {"agree": 2, "disagree": 0}, "on_each_pair's_order": {"agree": 0, "disagree": 0, "too_close_to_tell": 1}, "mean_difference": 0.295, "mean_absolute_difference_as_percent_of_the_mean_size": 61.5, "mean_absolute_difference_in_changes_between_members_as_percent_of_their_mean_size": 50.0}, "ωB97M-V on a cluster against r²SCAN+rVV10": {"on_each_member's_sign": {"agree": 2, "disagree": 0}, "on_each_pair's_order": {"agree": 1, "disagree": 0}, "mean_difference": 0.12, "mean_absolute_difference_as_percent_of_the_mean_size": 25.0, "mean_absolute_difference_in_changes_between_members_as_percent_of_their_mean_size": 33.3}}}, {"quantity": "the reaction energy, in eV", "methods_and_checks": ["Plane-wave PAW DFT on slabs in the DFT code, with no zero-point terms. A learned potential proposed the structures, r²SCAN+rVV10 converged them, and any other method is a single point on those. For five abstractions of H from silanes and germane by H or Br atoms in the gas, whose measured activation energies are 0.03 to 0.22 eV, r²SCAN+rVV10 and HSE06-D3(BJ) gave no barrier, and CCSD(T) on r²SCAN+rVV10's paths was 67% too low, so all missed our mark. The highest step of one atom's removal didn't predict the measured activation energies of eight whole etches of Si and SiO₂, and missed our mark. Three of those, all by halogens or their atoms, had a stage for which no path to a stable product was found, and the other five were off by 0.8 eV on average (about 80%). RPBE has no dispersion term, so can put a state that dispersion binds, as it does a large adsorbed molecule, far too high. The methods' agreement is therefore also counted without it. A value “on a cluster” is a hybrid's on the slab, corrected to the named method on a cluster that is cut from it, and so isn't independent of that hybrid's."], "members": [{"member": "Ge(100)-(2×1), with one Br on each dimer atom; site 1; (*Ge)₂GeBr₂; bond to *Ge (a back bond)", "note": "Its own record lists a doubt. One of its states has partly filled levels, and so no true spin state. One of its site's halogens bridges two atoms. Its layer is crowded, and the value includes that strain or its relief. Its path ends as Ge49–Br83–Ge42, with the radical bridging the two atoms whose bond has parted.", "r²SCAN+rVV10": -1.48, "HSE06-D3(BJ)": -1.46, "rev-vdW-DF2": -1.41, "RPBE": -0.71, "ωB97M-V on a cluster": -1.47}, {"member": "Si(100)-(2×1), with one Br on each dimer atom; site 1; (*Si)₂SiBr₂; bond to *Si (a back bond)", "note": "Its own record lists a doubt. One of its states has partly filled levels, and so no true spin state. One of its site's halogens bridges two atoms. Its layer is crowded, and the value includes that strain or its relief.", "r²SCAN+rVV10": -1.36, "HSE06-D3(BJ)": -1.39, "rev-vdW-DF2": -1.24, "RPBE": -0.55, "ωB97M-V on a cluster": -1.36}], "agreement": {"margin": 0.03, "all methods but RPBE and ωB97M-V on a cluster": {"on_each_member's_sign": {"agree": 2, "disagree": 0}, "on_each_pair's_order": {"agree": 1, "disagree": 0}}, "all methods": {"on_each_member's_sign": {"agree": 2, "disagree": 0}, "on_each_pair's_order": {"agree": 1, "disagree": 0}}, "HSE06-D3(BJ) against r²SCAN+rVV10": {"on_each_member's_sign": {"agree": 2, "disagree": 0}, "on_each_pair's_order": {"agree": 1, "disagree": 0}, "mean_difference": -0.005, "mean_absolute_difference_as_percent_of_the_mean_size": 1.8, "mean_absolute_difference_in_changes_between_members_as_percent_of_their_mean_size": 41.7}, "rev-vdW-DF2 against r²SCAN+rVV10": {"on_each_member's_sign": {"agree": 2, "disagree": 0}, "on_each_pair's_order": {"agree": 1, "disagree": 0}, "mean_difference": 0.095, "mean_absolute_difference_as_percent_of_the_mean_size": 6.7, "mean_absolute_difference_in_changes_between_members_as_percent_of_their_mean_size": 41.7}, "RPBE against r²SCAN+rVV10": {"on_each_member's_sign": {"agree": 2, "disagree": 0}, "on_each_pair's_order": {"agree": 1, "disagree": 0}, "mean_difference": 0.79, "mean_absolute_difference_as_percent_of_the_mean_size": 55.6, "mean_absolute_difference_in_changes_between_members_as_percent_of_their_mean_size": 33.3}, "ωB97M-V on a cluster against r²SCAN+rVV10": {"on_each_member's_sign": {"agree": 2, "disagree": 0}, "on_each_pair's_order": {"agree": 1, "disagree": 0}, "mean_difference": 0.005, "mean_absolute_difference_as_percent_of_the_mean_size": 0.4, "mean_absolute_difference_in_changes_between_members_as_percent_of_their_mean_size": 8.3}}}]}